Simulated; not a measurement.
{"formula": "C16H14Cl3N3O", "space_group": "P-1", "property": "refractive index and optical absorption", "method": {"name": "r²SCAN+rVV10 by independent particles, moved to HSE06's gap, without excitons, local fields, phonons or spin–orbit coupling", "program": "dft", "known_error": "In our tests on three crystals of molecules or rare-gas atoms the refractive index was 6 to 9% too high, partly because their relaxed cells are denser than the measured ones."}, "notes": ["Local fields, which are strong in a molecule or a molecular ion, would lower the index most along its bonds, and can halve the birefringence, though they hardly changed a carbonate's.", "The onsets rest on HSE06's gap, which is too narrow in such crystals, and leave out excitons, which lower a real edge and so take back much of that error, or reverse it. In our two tests, that gap lay 0.3 and 0.4 eV above the measured edge of absorption.", "Coordinates of k are in the reciprocal axes of the conventional cell.", "The remaining notes are on the crystal's structure and ground state.", "In a crystal of molecules, the gap in r²SCAN+rVV10 was typically 35 to 45% narrower than by G₀W₀ in our tests."], "structure": {"cell": {"a": 7.569, "b": 9.478, "c": 10.832, "alpha": 89.54, "beta": 87.98, "gamma": 90.09}, "sites": [["C", "2i", 0.0316, 0.2609, 0.0746], ["C", "2i", 0.0177, 0.5547, 0.2989], ["C", "2i", 0.0407, 0.7967, 0.5408], ["C", "2i", 0.0337, 0.3164, 0.3942], ["C", "2i", 0.0548, 0.0957, 0.7838], ["C", "2i", 0.0407, 0.0186, 0.1563], ["C", "2i", 0.0649, 0.5639, 0.6368], ["C", "2i", 0.0512, 0.8537, 0.8639], ["C", "2i", 0.2045, 0.2491, 0.0333], ["C", "2i", 0.2177, 0.7896, 0.5045], ["C", "2i", 0.2313, 0.0745, 0.7442], ["C", "2i", 0.2189, 0.0107, 0.1136], ["C", "2i", 0.2441, 0.5622, 0.5984], ["C", "2i", 0.2983, 0.1237, 0.0532], ["C", "2i", 0.3099, 0.9468, 0.766], ["C", "2i", 0.3205, 0.6725, 0.5314], ["H", "2i", 0.0401, 0.1137, 0.4823], ["H", "2i", 0.044, 0.6435, 0.9392], ["H", "2i", 0.1537, 0.7604, 0.2046], ["H", "2i", 0.1543, 0.5446, 0.2648], ["H", "2i", 0.2689, 0.3358, 0.9837], ["H", "2i", 0.3071, 0.1594, 0.7014], ["H", "2i", 0.288, 0.7457, 0.8416], ["H", "2i", 0.2944, 0.9149, 0.1279], ["H", "2i", 0.3223, 0.4712, 0.6232], ["H", "2i", 0.3903, 0.6112, 0.9845], ["H", "2i", 0.4344, 0.1172, 0.019], ["H", "2i", 0.4464, 0.9263, 0.7387], ["H", "2i", 0.4577, 0.6692, 0.5002], ["H", "2i", 0.4352, 0.52, 0.8663], ["O", "2i", 0.3593, 0.5957, 0.8986], ["N", "2i", 0.0238, 0.7782, 0.2318], ["N", "2i", 0.0679, 0.3287, 0.7123], ["N", "2i", 0.224, 0.841, 0.8239], ["Cl", "2i", 0.2574, 0.3068, 0.3547], ["Cl", "2i", 0.3116, 0.9314, 0.4248], ["Cl", "2i", 0.4242, 0.6715, 0.1728]], "relaxed_in": "r²SCAN+rVV10", "starting_structure": "a measured one from the Crystallography Open Database"}, "values": {"refractive_index_at_long_wavelengths": 1.92, "electronic_permittivity": 3.79, "refractive_index_at_589_nm": 2.07, "refractive_index_at_589_nm_by_polarisation": {"at 27° from c": 1.56, "at 19° from a": 2.05, "at 22° from b": 2.6}, "birefringence_at_long_wavelengths": 0.72, "birefringence_at_589_nm": 1.041, "abbe_number": 5.5, "onset_of_direct_absorption_at_1_per_μm_eV": 2.93, "onset_above_band_gap_eV": 0.02, "onset_of_direct_absorption_at_10_per_μm_eV": 2.96, "direct_absorption_at_589_nm_per_μm": 0, "efficiency_of_an_ideal_solar_cell_0.5_μm_thick_by_direct_absorption_percent": 4.8}, "ground_state": {"method": "r²SCAN+rVV10", "program": "dft", "energy_above_hull_meV_per_atom": 288, "magnetic_order": "none"}, "notes_on_the_results": {"notes": ["Every transition is moved up by 0.63 eV, which makes the least direct gap 2.93 eV, as in HSE06. The band gap in HSE06 is 2.91 eV, and without phonons nothing is absorbed between the two.", "The transition across r²SCAN+rVV10's least direct gap, at the zone-boundary point k = (0, 0, 0.5), is allowed: its Kane energy 2|p|²/m is 1.52 eV, as a mean over polarisations. That is summed over the 2 transitions within about 0.03 eV of the lowest.", "Some polarisation reaches 1 per μm at 2.93 eV, but from 3.42 to 3.58 eV none does, and only at 3.86 eV do they all. The first polarisation lies at 19° from b and the last at 28° from c, 81° apart. In between, the strongest absorption falls back to 0.00 per μm, at 3.46 eV.", "Up to 10 eV, the mean ε₂, smoothed by 0.1 eV, has 5 peaks, of which the lowest in energy and the most prominent are 7.7 at 3.1 eV, 2.6 at 4.8 eV, 3.2 at 5.5 eV and 1.4 at 7.0 eV.", "The mean indices, the absorption, its onsets and the efficiency are from n and k averaged over the three principal polarisations, whose permittivities are the eigenvalues of the complex tensor. The electronic permittivity is the mean of those eigenvalues in the static limit, and so needn't be the mean index squared.", "Sunlight (AM1.5G) offers 2.4 mA/cm² above the band gap of 2.91 eV, of which a film 500 nm thick on a mirror, with no reflection at its front, absorbs 2.0. With only the radiative loss of a perfect absorber with that gap, a film's efficiency would be 4.8%.", "At photon energies where a polarisation has a negative ε₁ and an ε₂ under 0.05, it reflects light and hardly absorbs it, so its k counts as zero in the absorption, the onsets and the efficiency. That holds for a uniform film, and for these smeared lines, which have no far tails. Lines with tails could absorb much of that light, and so could a film of very fine grains, unless all three ε₁ are negative. Counting that k would raise the efficiency from 4.8 to 5.4%."]}, "run_times": {"this_property": ["HSE06 single point with band energies (74 atoms, 12 k-points, bands at 9 k-points): 53 s on 32 vCPUs (Intel Xeon).", "r²SCAN+rVV10 single point with independent-particle optics (74 atoms, 24 k-points, 12-point k-mesh for the optics, 304 bands, k·p interpolation between the k-points): 78 s on 16 vCPUs (Intel Xeon).", "r²SCAN+rVV10 single point with independent-particle optics (74 atoms, 24 k-points, 1 k-point for the optics, 97 empty bands): 78 s on 16 vCPUs (Intel Xeon).", "Together these used 70 vCPU-minutes."]}}